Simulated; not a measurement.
{"formula": "AgAl5Se8", "space_group": "P-42m", "property": "refractive index and optical absorption", "method": {"name": "r²SCAN+rVV10 by independent particles, moved to HSE06's gap, without excitons, local fields, phonons or spin–orbit coupling", "program": "dft", "known_error": "In our tests on 54 crystals with direct gaps over 1.2 eV, it missed the refractive index measured below the gap by 3% on average, while Abbe numbers were about a quarter too high, and absorption near the edge was often only half the measured."}, "notes": ["The onsets share the error of HSE06's gap. In our tests on 80 compounds of Cu or Ag, HSE06 missed the measured gap by 0.35 eV on average, and was usually too narrow.", "The remaining notes are on the crystal's structure and ground state.", "r²SCAN+rVV10 puts Cu's and Ag's filled d levels too high, so such a compound's gap is typically 0.6 to 1.1 eV too narrow, and can close."], "values": {"refractive_index_at_long_wavelengths": 2.39, "electronic_permittivity": 5.73, "refractive_index_at_589_nm": 2.53, "refractive_index_at_589_nm_by_polarisation": {"across c": 2.51, "along c": 2.55}, "birefringence_at_long_wavelengths": 0.03, "birefringence_at_589_nm": 0.033, "abbe_number": null, "onset_of_direct_absorption_at_1_per_μm_eV": 2.68, "onset_above_band_gap_eV": 0.43, "onset_of_direct_absorption_at_10_per_μm_eV": 4.17, "direct_absorption_at_589_nm_per_μm": 0, "efficiency_of_an_ideal_solar_cell_0.5_μm_thick_by_direct_absorption_percent": 7.4}, "structure": {"cell": {"a": 5.447, "c": 11.552}, "sites": [["Ag", "1a", 0, 0, 0], ["Al", "1b", 0.5, 0.5, 0.5], ["Al", "4m", 0, 0.5, 0.2562], ["Se", "4n", 0.2362, 0.2362, 0.3885], ["Se", "4n", 0.2689, 0.2689, 0.8611]], "relaxed_in": "r²SCAN+rVV10", "starting_structure": "a calculated one, made by putting other elements into a structure from the Materials Project or the Crystallography Open Database and relaxing it with the learned potential PET-OMat"}, "ground_state": {"method": "r²SCAN+rVV10", "program": "dft", "energy_above_hull_meV_per_atom": 14, "magnetic_order": "none"}, "notes_on_the_results": {"notes": ["Every transition is moved up by 0.47 eV, which makes the least direct gap 2.56 eV, as in HSE06. The band gap in HSE06 is 2.25 eV, and without phonons nothing is absorbed between the two.", "The transition across r²SCAN+rVV10's least direct gap, at Γ, is allowed: its Kane energy 2|p|²/m is 2.18 eV, as a mean over polarisations (3.3 across c and 0.00 along c). That is summed over the 2 transitions within about 0.03 eV of the lowest.", "Some polarisation reaches 1 per μm at 2.62 eV, and at 2.90 eV all of them do, a spread of 0.27 eV. By axis, it is first reached at 2.62 eV across c and 2.90 eV along c.", "Up to 10 eV, the mean ε₂, smoothed, has a peak of 10 at 6.6 eV.", "The mean index rises by 0.1363 from 656 to 486 nm, for an Abbe number of 11.2, which doesn't count, since the crystal absorbs at or near those wavelengths.", "Sunlight (AM1.5G) offers 9.8 mA/cm² above the band gap of 2.25 eV, of which a film 500 nm thick on a mirror, with no reflection at its front, absorbs 4.2 by direct transitions. With only the radiative loss of a perfect absorber with that gap, a film's efficiency would be 7.4%. With so indirect a gap a real film also absorbs with a phonon's help, as silicon does, and could be far more efficient."]}, "run_times": {"this_property": ["HSE06 single point with band energies (14 atoms, 36 k-points, bands at 2 k-points): 34 s on 16 vCPUs (AMD EPYC).", "r²SCAN+rVV10 single point with independent-particle optics, 2 runs (14 atoms, 75 k-points): 32 s (1 k-point for the optics, 25 empty bands) and 5.6 min (63 empty bands) on 4 vCPUs (AMD EPYC).", "Together these used 34 vCPU-minutes."]}}